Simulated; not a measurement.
{"title": "Surface group's replacement, on hydroxylated rutile SnO₂(110), with 4.7 terminal OH and 4.7 bridging OH per nm²: H₂S replaces a surface OH with SH, releasing H₂O", "sort": "surface group's replacement", "process": "Steps of this sort occur in a surface's treatment before or during atomic layer deposition. These molecules and this surface are one of many combinations that were calculated for comparison, and need not be a working process.", "equation": "OH* + H₂S → SH* + H₂O", "notation": "A star marks what is bound to the surface.", "surface": "hydroxylated rutile SnO₂(110), with 4.7 terminal OH and 4.7 bridging OH per nm²", "molecules": ["H₂S, hydrogen sulfide", "H₂O, water"], "series": [{"series": "on several surfaces: H₂S replaces a surface OH with SH, releasing H₂O", "what_changes": "the surface", "here": "hydroxylated rutile SnO₂(110), with 4.7 terminal OH and 4.7 bridging OH per nm²"}, {"series": "on hydroxylated rutile SnO₂(110), with 4.7 terminal OH and 4.7 bridging OH per nm²: HY replaces a surface OH with Y, releasing H₂O", "what_changes": "the molecule HY", "here": "H₂S"}], "method": {"slab": "The slab was cut from the bulk crystal, with 4 trilayers, of which the lowest 2 are held. Water was split on it, at places that were sought with the learned potential PET-MAD and ranked in r²SCAN+rVV10. Its back has the same ending, which is held too. The cell has r²SCAN+rVV10's own lattice constants. Binding on this face changes with the number of layers. On the bare slab, split water is bound about 0.1 eV (6%) more weakly than with five or six. For this record DFT relaxed all but the 90 held atoms of the slab's 180 (Sn₄₈H₂₄O₁₀₈), in a periodic cell of 11.71 by 11.71 Å at 70° (1.29 nm²) that is 30 Å high.", "dft": "Plane-wave PAW DFT in our DFT code, with a cutoff of 540 eV (around which the plane waves fade out), the Γ point alone, Gaussian smearing of 0.01 eV and a dipole correction. Each gas is one molecule in a box, at the same cutoff. Structures were converged on r²SCAN+rVV10's own forces, to 0.03 eV/Å unless a doubt says otherwise, by our optimiser, in which a learned potential only chooses the next point. Each energy is then a single point with a search for lower electronic states, magnetic ones included. The values in HSE06-D3(BJ), rev-vdW-DF2 and RPBE are such single points on r²SCAN+rVV10's structures, and not those methods' own minima or saddles. RPBE has no dispersion term, so can put a state that dispersion binds, as it does a large adsorbed molecule, far too high.", "search": "Paths were searched with the potential PET-MAD (PET-MAD-S 1.6, learned from r²SCAN without spin), with D3(BJ) added. From 2 choices of reacting atoms it relaxed 194 poses with the bonds half made, tried to climb from 26 of them to saddles, and drove the bonds from 20 other starts, and found 17 paths, repeats included. The choices were of these sorts: in place of an OH bonded to one Sn, with the molecule's hydrogen going straight to the OH; in place of an OH bonded to one Sn, with the molecule's proton passed on by an OH bonded to two Sn. A second learned potential made 133 further searches for saddles and relaxed 200 poses of the adsorbed gas. 6 of the lowest paths were then tried in DFT. The record gives one that runs downhill from the gas if there is one, and otherwise the lowest, preferring those without side reactions. Each saddle has a negative curvature in DFT, and was followed down on both sides. A lower path, or another reaction altogether, may exist. Any barrier between the gas and the path's start wasn't searched for in DFT.", "zero_point_terms": "They are harmonic, from the vibrations of 11 atoms at and around the reacting bonds, with all the others held. Each is for r²SCAN+rVV10's own states, and needn't suit a method whose value is between others.", "warnings": "The optimiser's points go through the program's interface for dynamics, which can warn of a trajectory's energy whenever the search jumps to an unrelated structure. A real change of electronic state at a given structure shows against its single point, and is then listed as a doubt."}, "known_errors": ["This sort of step hasn't been checked against measurements. Where 17 of our saddles' energies from the gas were set against experiments, mostly for small molecules on silicon and metals, r²SCAN+rVV10 was off by 0.38 eV on average (70% of their mean size), and too low in 16. On the same structures the error was 0.30 eV (55%) in rev-vdW-DF2, 0.28 eV (51%) in RPBE.", "In 97 random steps of this kind, searched with one potential, a second search with twice the tries found a path more than 0.1 eV lower, or one with no barrier, in 16, where barriers averaged 0.9 eV. Three slower ones hadn't ended, and neither search can find a mechanism that wasn't among its routes.", "On our structures, mostly of non-metals, VASP's single points repeated 133 of r²SCAN+rVV10's barriers to 0.008 eV on average (1% of their mean size), and 159 reaction energies to 0.012 eV (1%). A finer k-mesh moved such values by under 0.01 eV on average (under 1%), and by 0.17 eV at most.", "Energies are electronic ones, extrapolated to no smearing, with no zero-point, thermal or entropy terms and no spin–orbit coupling. They hold for this slab and coverage, and the slab's size wasn't varied for this case."], "reacting_bonds": {"site_and_mechanism": "in place of an OH bonded to one Sn, with the molecule's hydrogen going straight to the OH", "bonds_to_form": ["H182–O174", "Sn144–S181"], "bonds_to_break": ["S181–H182"], "bonds_free_to_break_or_stay": ["Sn144–O174"]}, "outcome": "One saddle was found on the path.", "values": [{"quantity": "barrier", "definition": "The energy of the saddle less that of the path's start.", "eV": {"r²SCAN+rVV10": 1.14, "HSE06-D3(BJ)": 1.17, "rev-vdW-DF2": 1.05, "RPBE": 1.33}, "agreement": "The slab's 3 methods with dispersion span 0.12 eV, or 11% of r²SCAN+rVV10's value.", "zero_point_term_to_add_eV": {"r²SCAN+rVV10": 0.03}}, {"quantity": "saddle's energy from the gas", "definition": "The energy of the saddle less that of the reactants apart. It's negative where the saddle lies below the gas's level.", "eV": {"r²SCAN+rVV10": 0.76, "HSE06-D3(BJ)": 0.75, "rev-vdW-DF2": 0.69, "RPBE": 1.35}, "agreement": "The slab's 3 methods with dispersion agree on the sign, and span 0.07 eV, or 9% of r²SCAN+rVV10's value. RPBE, without dispersion, has the same sign as r²SCAN+rVV10.", "zero_point_term_to_add_eV": {"r²SCAN+rVV10": 0.1}}, {"quantity": "reverse barrier", "definition": "The energy of the saddle less that of the path's end.", "eV": {"r²SCAN+rVV10": 1.24, "HSE06-D3(BJ)": 1.38, "rev-vdW-DF2": 1.08, "RPBE": 1.26}, "agreement": "The slab's 3 methods with dispersion span 0.30 eV, or 24% of r²SCAN+rVV10's value.", "zero_point_term_to_add_eV": {"r²SCAN+rVV10": -0.05}}, {"quantity": "adsorption energy", "definition": "The energy of the path's start less that of the reactants apart. It's negative where the gas binds, before it reacts. Only places near the reacting sites were searched.", "eV": {"r²SCAN+rVV10": -0.37, "HSE06-D3(BJ)": -0.42, "rev-vdW-DF2": -0.36, "RPBE": 0.02}, "agreement": "The slab's 3 methods with dispersion agree on the sign, and span 0.06 eV, or 16% of r²SCAN+rVV10's value.", "zero_point_term_to_add_eV": {"r²SCAN+rVV10": 0.07}}, {"quantity": "reaction energy", "definition": "The energy of the products apart less that of the reactants apart. It's negative where the step releases energy. The surface after was relaxed from this path's end, and may not be in its lowest form.", "eV": {"r²SCAN+rVV10": -0.13, "HSE06-D3(BJ)": -0.33, "rev-vdW-DF2": -0.14, "RPBE": -0.01}, "agreement": "The slab's 3 methods with dispersion agree on the sign, and span 0.20 eV, or 154% of r²SCAN+rVV10's value.", "zero_point_term_to_add_eV": {"r²SCAN+rVV10": 0.05}}, {"quantity": "reaction energy before anything leaves", "definition": "The energy of the path's end less that of the reactants apart.", "eV": {"r²SCAN+rVV10": -0.47, "HSE06-D3(BJ)": -0.63, "rev-vdW-DF2": -0.39, "RPBE": 0.09}, "agreement": "The slab's 3 methods with dispersion agree on the sign, and span 0.24 eV, or 51% of r²SCAN+rVV10's value. RPBE, without dispersion, has the opposite sign to r²SCAN+rVV10.", "zero_point_term_to_add_eV": {"r²SCAN+rVV10": 0.15}}, {"quantity": "desorption energy of what leaves", "definition": "The energy of the products apart less that of the path's end. It includes the surface's relaxation afterwards, and no barrier to it was searched for.", "eV": {"r²SCAN+rVV10": 0.34, "HSE06-D3(BJ)": 0.3, "rev-vdW-DF2": 0.25, "RPBE": -0.1}, "agreement": "The slab's 3 methods with dispersion agree on the sign, and span 0.09 eV, or 26% of r²SCAN+rVV10's value. RPBE, without dispersion, has the opposite sign to r²SCAN+rVV10.", "zero_point_term_to_add_eV": {"r²SCAN+rVV10": -0.1}}], "rate_constants": {"about": "log₁₀ of rates in s⁻¹ over one saddle at one site, by harmonic transition-state theory. Each takes its method's energies, and r²SCAN+rVV10's quantum vibrations of the atoms that the zero-point terms cover, with those under 50 cm⁻¹ raised to that. The spread is that of the methods with dispersion. It isn't the whole error, since tunnelling, other paths, anharmonic motion and the other atoms' entropy are left out. None is given where a barrier is too low for the theory, or from a molecule that the method binds by under 3kT. They haven't been checked against measurements, and aren't rates of growth or etching.", "tables": [{"of": "From the gas over the saddle. It's for a free site and an ideal gas at 1 Torr, and holds while adsorbed molecules mostly desorb again. None is given where they would mostly fill the site.", "rates": [{"celsius": 100, "log10_per_second": {"r²SCAN+rVV10": -9.9, "HSE06-D3(BJ)": -9.6, "rev-vdW-DF2": -8.9, "RPBE": -17.8}, "spread_in_decades": 1.0}, {"celsius": 200, "log10_per_second": {"r²SCAN+rVV10": -7.4, "HSE06-D3(BJ)": -7.2, "rev-vdW-DF2": -6.6, "RPBE": -13.7}, "spread_in_decades": 0.8}, {"celsius": 300, "log10_per_second": {"r²SCAN+rVV10": -5.8, "HSE06-D3(BJ)": -5.6, "rev-vdW-DF2": -5.1, "RPBE": -10.9}, "spread_in_decades": 0.7}, {"celsius": 400, "log10_per_second": {"r²SCAN+rVV10": -4.6, "HSE06-D3(BJ)": -4.5, "rev-vdW-DF2": -4.1, "RPBE": -9.0}, "spread_in_decades": 0.5}]}, {"of": "From the path's start over the saddle. The molecule can desorb instead, so this doesn't rank gases by how readily they react.", "rates": [{"celsius": 100, "log10_per_second": {"r²SCAN+rVV10": -4.1, "HSE06-D3(BJ)": -4.4, "rev-vdW-DF2": -2.8, "RPBE": null}, "spread_in_decades": 1.6}, {"celsius": 200, "log10_per_second": {"r²SCAN+rVV10": -0.8, "HSE06-D3(BJ)": -1.1, "rev-vdW-DF2": 0.2, "RPBE": null}, "spread_in_decades": 1.3}, {"celsius": 300, "log10_per_second": {"r²SCAN+rVV10": 1.4, "HSE06-D3(BJ)": 1.1, "rev-vdW-DF2": 2.2, "RPBE": null}, "spread_in_decades": 1.1}, {"celsius": 400, "log10_per_second": {"r²SCAN+rVV10": 2.9, "HSE06-D3(BJ)": 2.7, "rev-vdW-DF2": 3.6, "RPBE": null}, "spread_in_decades": 0.9}]}, {"of": "Backwards from the path's end over the saddle. The molecule can desorb instead, so this doesn't rank gases by how readily they react.", "rates": [{"celsius": 100, "log10_per_second": {"r²SCAN+rVV10": -4.0, "HSE06-D3(BJ)": -5.8, "rev-vdW-DF2": -1.9, "RPBE": null}, "spread_in_decades": 3.9}, {"celsius": 200, "log10_per_second": {"r²SCAN+rVV10": -0.6, "HSE06-D3(BJ)": -2.1, "rev-vdW-DF2": 1.0, "RPBE": null}, "spread_in_decades": 3.1}, {"celsius": 300, "log10_per_second": {"r²SCAN+rVV10": 1.6, "HSE06-D3(BJ)": 0.3, "rev-vdW-DF2": 2.9, "RPBE": null}, "spread_in_decades": 2.6}, {"celsius": 400, "log10_per_second": {"r²SCAN+rVV10": 3.1, "HSE06-D3(BJ)": 2.0, "rev-vdW-DF2": null, "RPBE": null}}]}]}, "notes": ["A separate search over sites and conformers found no product of this equation alone that lies more than 0.05 eV below this path's."], "states": {"about": "All of these are r²SCAN+rVV10's, unless a key names another method. An atom's number is its place in the cell, and a bonded neighbour is any atom within about 1.3 times the sum of the covalent radii, which at a saddle can be a mere contact. Energies count from the surface before the step, with any arriving gas far away. An imaginary wavenumber is from DFT's curvature along a direction that the optimiser's model gave, so its size is a lower limit. Stiff vibrations are the harmonic ones above 1300 cm⁻¹, of the atoms around the reacting bonds alone. A slab's gap and edges are those of the whole thin slab at its k-points, surface states and underside included, so they aren't the material's own. Where a molecule has no bound empty level, its LUMO is a state of its box. The dipole is the whole cell's, and is positive where its positive end is on top.", "in_order": [{"state": "the surface before the step", "is": "a minimum", "lengths_Å": {"Sn144–O174": 2.02}, "stiff_vibrations_per_cm": [3735], "bonded_neighbours_Å": {"Sn144": "O174 2.02, O126 2.06, O138 2.07, O135 2.08, O151 2.09, O154 2.09", "O174": "H175 0.97, Sn144 2.02"}, "bader_charges_e": {"Sn144": 2.6, "O174": -1.24}, "gap_eV": {"r²SCAN+rVV10": 2.29, "HSE06-D3(BJ)": 3.39}, "band_edges_from_the_vacuum_eV": {"r²SCAN+rVV10": {"highest_filled": -7.49, "lowest_empty": -5.2}, "HSE06-D3(BJ)": {"highest_filled": -8.39, "lowest_empty": -4.99}}, "dipole_e_Å": 0.0}, {"state": "the arriving gas", "is": "a molecule of H₂S", "lengths_Å": {"S181–H182": 1.34}, "stiff_vibrations_per_cm": [2703, 2716], "bonded_neighbours_Å": {"S181": "H183 1.34, H182 1.34", "H182": "S181 1.34"}, "bader_charges_e": {"S181": 0.05, "H182": -0.03}, "homo_lumo_gap_eV": {"r²SCAN+rVV10": 6.17, "HSE06-D3(BJ)": 6.44}}, {"state": "the path's start", "is": "a minimum", "energy_eV": -0.37, "lengths_Å": {"H182–O174": 2.01, "Sn144–S181": 4.59, "S181–H182": 1.36, "Sn144–O174": 2.03}, "stiff_vibrations_per_cm": [2512, 2689, 3629], "bonded_neighbours_Å": {"Sn144": "O174 2.03, O126 2.06, O138 2.07, O151 2.09, O135 2.09, O154 2.09", "O174": "H175 0.97, Sn144 2.03", "S181": "H183 1.34, H182 1.36", "H182": "S181 1.36"}, "bader_charges_e": {"Sn144": 2.6, "O174": -1.24, "S181": -0.07, "H182": 0.09, "sum over the atoms from the gas": 0.02}, "gap_eV": {"r²SCAN+rVV10": 1.32, "HSE06-D3(BJ)": 2.09}, "dipole_e_Å": -0.18}, {"state": "the saddle", "is": "a saddle", "energy_eV": 0.76, "lengths_Å": {"H182–O174": 1.01, "Sn144–S181": 3.15, "S181–H182": 1.89, "Sn144–O174": 2.46}, "angles_deg": {"S181–H182–O174": 147, "Sn144–O174–H182": 94, "H182–S181–Sn144": 59, "O174–Sn144–S181": 58}, "imaginary_wavenumber_per_cm": 142, "stiff_vibrations_per_cm": [1621, 2702, 2766, 3137], "bonded_neighbours_Å": {"Sn144": "O138 2.04, O151 2.06, O154 2.10, O135 2.10, O126 2.15, O174 2.46", "O174": "H175 1.00, H182 1.01, Sn144 2.46", "S181": "H183 1.34", "H182": "O174 1.01"}, "bader_charges_e": {"Sn144": 2.48, "O174": -1.28, "S181": -0.53, "H182": 0.59}, "gap_eV": {"r²SCAN+rVV10": 0.67, "HSE06-D3(BJ)": 1.22}, "dipole_e_Å": -0.15}, {"state": "the path's end", "is": "a minimum", "energy_eV": -0.47, "lengths_Å": {"H182–O174": 0.96, "Sn144–S181": 2.49, "S181–H182": 2.79, "Sn144–O174": 4.29}, "stiff_vibrations_per_cm": [1668, 2660, 3553, 3839], "bonded_neighbours_Å": {"Sn144": "O138 2.07, O135 2.07, O126 2.09, O151 2.10, O154 2.10, S181 2.49", "O174": "H182 0.96, H175 0.98", "S181": "H183 1.35, Sn144 2.49", "H182": "O174 0.96"}, "bader_charges_e": {"Sn144": 2.44, "O174": -1.19, "S181": -0.48, "H182": 0.59}, "gap_eV": {"r²SCAN+rVV10": 1.31, "HSE06-D3(BJ)": 2.09}, "dipole_e_Å": 0.12}, {"state": "the surface after the step", "is": "a minimum", "lengths_Å": {"Sn144–S181": 2.47}, "stiff_vibrations_per_cm": [2563], "bonded_neighbours_Å": {"Sn144": "O135 2.08, O126 2.08, O138 2.08, O151 2.09, O154 2.10, S181 2.47", "S181": "H183 1.35, Sn144 2.47"}, "bader_charges_e": {"Sn144": 2.44, "S181": -0.54}, "gap_eV": {"r²SCAN+rVV10": 1.59, "HSE06-D3(BJ)": 2.34}, "band_edges_from_the_vacuum_eV": {"r²SCAN+rVV10": {"highest_filled": -6.84, "lowest_empty": -5.25}, "HSE06-D3(BJ)": {"highest_filled": -7.38, "lowest_empty": -5.04}}, "dipole_e_Å": -0.05}, {"state": "the leaving gas", "is": "a molecule of H₂O", "lengths_Å": {"H182–O174": 0.96}, "stiff_vibrations_per_cm": [1642, 3810, 3913], "bonded_neighbours_Å": {"O174": "H182 0.96, H175 0.96", "H182": "O174 0.96"}, "bader_charges_e": {"O174": -1.14, "H182": 0.57}, "homo_lumo_gap_eV": {"r²SCAN+rVV10": 7.22, "HSE06-D3(BJ)": 7.97}}]}, "structures": {"about": "Positions in Å of the reacting groups and the atoms that hold them, with the vacuum along +z. The slab is periodic in its plane, so two bonded atoms may be printed a cell apart. The minima and saddles are r²SCAN+rVV10's.", "the path's start": "O126 5.99 8.19 16.46; O135 3.83 8.45 18.25; O138 6.46 10.28 18.32; Sn144 5.89 8.30 18.52; O151 5.35 6.29 18.64; O154 7.97 8.14 18.70; O174 5.52 8.67 20.47; H175 4.85 8.03 20.77; S181 8.11 8.24 22.53; H182 7.02 8.20 21.73; H183 8.86 7.56 21.65", "the saddle": "O126 5.96 8.21 16.52; O135 3.86 8.45 18.31; O138 6.43 10.25 18.53; Sn144 5.93 8.27 18.67; O151 5.35 6.29 18.74; O154 8.01 8.14 18.50; O174 4.71 8.73 20.76; H175 4.02 8.03 20.85; S181 7.34 8.10 21.49; H182 5.48 8.46 21.35; H183 7.57 6.79 21.30", "the path's end": "O126 5.97 8.20 16.49; O135 3.87 8.46 18.42; O138 6.45 10.27 18.36; Sn144 5.93 8.27 18.57; O151 5.34 6.26 18.61; O154 8.03 8.13 18.55; O174 3.50 9.48 21.89; H175 3.50 8.56 21.56; S181 6.15 8.28 21.05; H182 4.15 9.45 22.60; H183 6.99 7.23 20.99"}, "run_times": ["search for the step's paths with the learned potential PET-MAD and D3(BJ) (183 atoms): 7,119 s on 16 vCPUs (AMD EPYC).", "first guesses at the step's saddles with the learned potential PET-MAD and D3(BJ) (183 atoms): 365 s on 16 vCPUs (Intel Xeon).", "searches for saddles and their ends with a learned potential, and not DFT, 3 runs (183 atoms): 21 to 237 s each on one shared H100.", "turning groups about their bonds, with no energies: 3 s on 4 vCPUs (Intel Xeon).", "relaxations with a learned potential, and not DFT, 2 runs (180 to 183 atoms): 14 to 27 s each on one shared H100.", "checks of the proposed structures with the learned potential PET-MAD and D3(BJ), 2 runs (183 atoms): 79 to 308 s each on 8 vCPUs (AMD EPYC, Intel Xeon).", "r²SCAN+rVV10 relaxation in our DFT code, with the learned potential PET-MAD choosing the steps, 10 runs (180 to 183 atoms): 62 to 142 s each on 16 vCPUs (AMD EPYC, Intel Xeon).", "r²SCAN+rVV10 single point in our DFT code, with a search for lower electronic states, 13 runs (180 to 183 atoms): 77 to 230 s each on 16 vCPUs (AMD EPYC, Intel Xeon, Intel Xeon 6975P-C).", "r²SCAN+rVV10 relaxation of a molecule in our DFT code, with the learned potential PET-MAD choosing the steps, 2 runs (3 atoms): 14 to 19 s each on 8 vCPUs (AMD EPYC).", "r²SCAN+rVV10 single point of a molecule in our DFT code, with a search for lower electronic states, 2 runs (3 atoms): 16 to 20 s each on 8 vCPUs (AMD EPYC).", "r²SCAN+rVV10 search for saddles and their ends in our DFT code, with the learned potential PET-MAD choosing the steps (183 atoms): 2,818 s on 16 vCPUs (Intel Xeon).", "search for the lowest product with the learned potential PET-MAD and D3(BJ) (183 atoms): 487 s on 16 vCPUs (AMD EPYC).", "rev-vdW-DF2 single point of a molecule in our DFT code, with a search for lower electronic states, 2 runs (3 atoms): 12 to 15 s each on 8 vCPUs (AMD EPYC).", "RPBE single point of a molecule in our DFT code, with a search for lower electronic states, 2 runs (3 atoms): 6 to 8 s each on 8 vCPUs (AMD EPYC).", "HSE06-D3(BJ) single point of a molecule in our DFT code, with a search for lower electronic states, 2 runs (3 atoms): 11 to 12 s each on 8 vCPUs (AMD EPYC).", "rev-vdW-DF2 single point in our DFT code, with a search for lower electronic states (180 atoms): 75 s on 16 vCPUs (AMD EPYC).", "RPBE single point in our DFT code, with a search for lower electronic states (180 atoms): 93 s on 16 vCPUs (Intel Xeon Platinum 8488C).", "HSE06-D3(BJ) single point in our DFT code, with a search for lower electronic states (180 atoms): 826 s on 16 vCPUs (Intel Xeon).", "rev-vdW-DF2 single points on 4 structures in our DFT code, with a search for lower electronic states (183 atoms): 281 s on 16 vCPUs (AMD EPYC).", "RPBE single points on 4 structures in our DFT code, with a search for lower electronic states (183 atoms): 213 s on 16 vCPUs (AMD EPYC).", "HSE06-D3(BJ) single points on 4 structures in our DFT code, with a search for lower electronic states (183 atoms): 89 s on one H100.", "r²SCAN+rVV10 force constants by finite differences in our DFT code, 5 runs (180 to 183 atoms): 432 to 1,263 s each on 16 vCPUs (AMD EPYC, AMD EPYC 9755, Intel Xeon).", "r²SCAN+rVV10 force constants by finite differences in our DFT code, 2 runs (3 atoms): 31 to 45 s each on 8 vCPUs (AMD EPYC)."]}